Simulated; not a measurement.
{"formula": "Cs2TeBr6", "space_group": "Fm-3m", "property": "relaxed structure and ground state", "method": {"name": "r²SCAN", "program": "VASP 6.6.1", "in_general": "The crystal is relaxed with density functional theory in VASP, a plane-wave PAW code, using r²SCAN, a meta-GGA functional, with spin. DFT starts from a learned potential's guess (PET-MAD or PET-OMat) where that lies near the starting structure, and from the starting structure too where the guess goes far. A few collinear magnetic orders are tried wherever a moment survives, and the relaxation keeps the starting symmetry unless such an order lowers it. All this is at 0 K, for perfectly ordered crystals, without zero-point energy, spin–orbit coupling, a Hubbard U or long-range dispersion forces. VASP gives the energies, forces and stresses, and our own optimiser moves the atoms and the cell, with the stress corrected for the finite cutoff."}, "values": {"volume_Å3_per_atom": 37.61, "density_g_per_cm3": 4.28, "formation_energy_eV_per_atom": -1.248, "cohesive_energy_eV_per_atom": 2.53, "band_gap_eV": 2.25, "least_direct_gap_eV": 2.48, "magnetic_order": "none"}, "structure": {"cell": {"a": 11.063}, "sites": [["Cs", "8c", 0.25, 0.25, 0.25], ["Te", "4a", 0, 0, 0], ["Br", "24e", 0.246, 0, 0]], "relaxed_in": "r²SCAN", "starting_structure": "a measured one from the Crystallography Open Database", "before_relaxation": {"space_group": "Fm-3m", "cell": {"a": 10.873}, "sites": [["Cs", "8c", 0.25, 0.25, 0.25], ["Te", "4a", 0, 0, 0], ["Br", "24e", 0.2486, 0, 0]]}}, "measured": ["Measured at an unlisted temperature: a = 10.873 Å (Zeitschrift für Naturforschung B 42, 1273, 1987; COD 7222860). The relaxed volume is 5.3% larger. In the measured cell, the relaxed fractional coordinates put every atom within 0.03 Å of its measured place."], "notes_on_the_results": {"notes": ["Relaxed Cs₂TeBr₆: space group Fm-3m, 9 atoms in the primitive cell, 37.61 Å³ per atom, 4.28 g/cm³", "Neighbours: Cs has 12 Br at 3.91 Å [CsBr₁₂ cuboctahedron]. Te has 6 Br at 2.72 Å [TeBr₆ octahedron]. Br has 1 Te at 2.72 Å and 4 Cs at 3.91 Å.", "Formation energy: −1.248 eV per atom, from bcc Cs (space group Im-3m), trigonal Te (space group P3_121) and solid Br₂ (space group Cmce).", "Magnetism: no moments survive from a start with parallel spins.", "Band gap (r²SCAN): 2.25 eV, indirect, from W to L. The least direct gap is 2.48 eV, at L."]}, "run_times": {"this_calculation": ["VASP, r²SCAN single point (9 atoms, 16 k-points, spin-polarised, light settings): 90 s on 4 vCPUs (AMD EPYC).", "The learned potential PET-OMat, finite-difference Hessian to precondition DFT's relaxation, 2 runs (9 atoms): 12 s each on 4 vCPUs (AMD EPYC).", "VASP, r²SCAN relaxation, 2 runs (9 atoms, 3 steps): 2.9 min (16 k-points) and 4.2 min (4×4×4 k-mesh) on 4 vCPUs (AMD EPYC).", "VASP, r²SCAN single point with band energies (9 atoms, 3×3×3 k-mesh, bands at 33 k-points): 3.8 min on 4 vCPUs (AMD EPYC).", "Together these used 51 vCPU-minutes."]}}